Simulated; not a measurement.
{"formula": "Ca3Ni4Cu4", "space_group": "I-43m", "property": "plasma frequency and Fermi velocity", "method": {"name": "r²SCAN", "program": "The DFT code and BoltzTraP2 26.3.1", "known_error": "In our tests on 28 metals, its plasma frequencies missed the measured ones by 13% in the median and were mostly too high, most of all in the magnets Fe and FeSn, at 1.7 and 2.6 times the measured."}, "notes": ["BoltzTraP2 interpolated the bands from 120 irreducible k-points. The sums over the Fermi surface are at 300 K, without spin–orbit coupling. The plasma frequency is Drude's, unscreened. All electrons are taken to have one mean free path λ, which isn't calculated. Correlations that make electrons heavier are left out."], "caution": "Some of these results are doubtful; see the notes after them.", "values": {"plasma_frequency_eV": 1.27, "rms_fermi_velocity_1e5_m_per_s": 2.66, "resistivity_times_mean_free_path_1e-16_ohm_m2": 83.2}, "structure": {"cell": {"a": 7.199}, "sites": [["Ca", "6b", 0, 0.5, 0.5], ["Ni", "8c", 0.1174, 0.1174, 0.1174], ["Cu", "8c", 0.302, 0.302, 0.302]], "relaxed_in": "r²SCAN", "starting_structure": "a calculated one from the Alexandria database"}, "ground_state": {"method": "r²SCAN", "program": "dft", "energy_above_hull_meV_per_atom": 61, "magnetic_order": "none"}, "notes_on_the_results": {"notes": ["On their own k-mesh, these sums have 0.15 states per eV and atom at the Fermi level.", "In this method it has few carriers, whose number rests on a slight overlap of the bands, so these figures are only rough."]}, "run_times": {"this_property": ["r²SCAN single point with band energies, 2 runs (11 atoms, 7×7×7 k-mesh): 47 s (bands at 29 k-points) and 59 s (bands at 56 k-points) on 4 vCPUs (Intel Xeon).", "r²SCAN single point with band energies, 3 runs (11 atoms, 7×7×7 k-mesh): from 28 s (bands at 120 k-points) to 50 s (bands at 320 k-points) on 16 vCPUs (Intel Xeon), summing to 2.0 min.", "BoltzTraP2, band interpolation and Boltzmann transport, 3 runs (11 atoms, 7 bands): from 5 s (29 irreducible k-points) to 6 s (120 irreducible k-points) on 4 vCPUs (AMD EPYC), summing to 16 s.", "Together these used 40 vCPU-minutes."]}}